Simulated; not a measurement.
{"fragment": "H", "formula": "H", "covered_by": "(EtCp)*, 4 in the cell, or 2.3 a nm²", "abbreviations": {"EtCp": "ethylcyclopentadienyl, C7H9"}, "face": "Mo(110)", "about": "Part of a network of reactions for the thermal atomic layer deposition of Mo on itself. The slab was cut from the crystal at rev-vdW-DF2's lattice (a = 3.149 Å), and is 6.7 Å thick, with its lowest 50% of atoms held. In rev-vdW-DF2's tests of this slab with Cl, CO and an adatom, a finer k-mesh than the energies' moved an energy of adsorption by up to 0.03 eV (1.5%), a wider cell (where the site was the same) by 0.02 eV (0.8%), and more held layers by 0.02 eV (0.9%), where the percentages are of those energies' mean size. ", "method": "Plane-wave PAW DFT in our DFT code. rev-vdW-DF2 made the structures and vibrations, from starts that learned potentials proposed, and r²SCAN+rVV10, optB88-vdW and RPBE are single points on those structures. optB88-vdW is close kin to rev-vdW-DF2, so their agreement shows little. RPBE has no dispersion, so it binds large fragments too weakly, to the slab and to each other. A star marks what is adsorbed. Energies are electronic, with no zero-point energy unless they say so. PET-MAD ran with D3 dispersion. The slab is Mo100, with its lowest 50 atoms held, in a cell of 1.75 nm² by 25 Å, with a dipole correction. Its k-mesh is 2×2 shifted for structures and 3×3 for energies, which are extrapolated from a Gaussian smearing of 0.2 eV. Each energy had a search for lower electronic states. rev-vdW-DF2's also tested for a magnet, and the other methods have spin only where it found one. In a bond or a structure the slab's atoms are marked (s) and the layer's (l), and z is from the slab's highest atom under the layer alone. Atoms count as bonded within 1.22 times the sum of their covalent radii plus 0.1 Å, and hollows of different stacking aren't told apart. Wavenumbers are with the slab held still, so by the reduced mass the stretch of a bond to one of its atoms is too low, by up to about half where that atom is much the lighter. The layer is held still too, so the stretch of a heavy atom's bond to one of its light atoms can be several times too low. The layer's copies are spectators, and whatever the equation names is added to them. Every structure has that same count, which stay whole on the slab but are arranged anew, and its energy is taken against the layer alone, as its own search arranged it, which needn't be the lowest way. What is added can squeeze the spectators into the rest of a small cell, which can cost more than on a wide face at this coverage. Only a metal atom that is added, bare or in a complex, may bond to spectators, and not if one of its ligands is their like. Any other bond to one counts as another species, and so as another step. Whether such a layer would form, or last at a process's temperature, isn't tested here.", "the_layer_alone_in_rev-vdW-DF2": {"copies_by_their_bonds": {"C to 1 Mo; C to 2 Mo (×4)": 3, "C to 1 Mo (×2); C to 2 Mo; C to 3 Mo (×2)": 1}}, "known_errors": ["Against 9 binding energies of H, O and small molecules on Ru, Rh and Ir, derived from measurements, the mean absolute error was 0.33 eV (29% of the mean size) in rev-vdW-DF2, 0.49 (43%) in r²SCAN+rVV10, 0.33 (29%) in optB88-vdW and 0.29 (25%) in RPBE. In rev-vdW-DF2, all of them were too strong. RPBE's error is mostly that of NH₃ and two alkanes, which it binds too weakly or not at all. In rev-vdW-DF2, 7 differences between them of over 0.2 eV (0.61 on average) were 25% off, and 100% had the right sign. So rev-vdW-DF2 missed our pass mark (0.2 eV and 25%, with differences under 50% off and 85% right in sign). Trends between faces are barely tested. No measured case had a halogen, a precursor or a large ligand, or was on Mo or a compound.", "That check is of clean faces. Among spectators only two values were checked, water's binding among O on Ru and CO's barrier to burning among O on Rh (with 0.44 of a layer, against the measured 0.5), and the mean absolute error was 0.18 eV (20% of the mean size) in rev-vdW-DF2, 0.33 (37%) in r²SCAN+rVV10, 0.18 (21%) in optB88-vdW and 0.27 (30%) in RPBE. These are too few for a pass.", "A lower arrangement may exist. A fragment that is no step's reactant has seldom had such a start.", "Of 161 random states and tops on covered faces, a search twice as long from another seed found one lower by over 0.1 eV for 29 (18%), by 1.12 eV at most, and only a higher one for 25. It found one for 1 of the 2 that had none.", "In 14 random cases with no spin in the narrower cells, VASP's r²SCAN+rVV10 gave the saddles' heights over their two ends within 0.008 eV of this program's on average (1.0% of their mean size), and 0.04 eV at worst."], "search": "The learned potential PET-MAD relaxed 69 starts, and then 32 changes to the lowest. Some were set aside, as a spectator broke up (6 starts); it bonded to a spectator (2 starts). Another learned potential relaxed the lowest again. DFT relaxed 5 of the proposed structures.", "reaction": "0.5 H2(g) → H*", "its_energy_eV": {"covered": {"rev-vdW-DF2": -0.71, "r²SCAN+rVV10": -0.87, "optB88-vdW": -0.67, "RPBE": -0.39, "range": "0.48 eV, 73% of their mean size (0.20 eV without RPBE)", "signs": "agree"}, "clean": {"rev-vdW-DF2": -0.7, "r²SCAN+rVV10": -0.81, "optB88-vdW": -0.67, "RPBE": -0.58}}, "rise_from_the_clean_face_eV": {"rev-vdW-DF2": 0.0, "r²SCAN+rVV10": -0.06, "optB88-vdW": 0.01, "RPBE": 0.19, "range": "0.25 eV, of values near zero (0.07 eV without RPBE)", "signs": "differ, but only by RPBE's"}, "in_rev-vdW-DF2": {"bonded": "H to 3 Mo", "bonded_on_the_clean_face": "H to 3 Mo", "bonds_to_the_slab_Å": {"H1–Mo(s)": [1.91, 2.05, 2.08]}, "bader_charge_e": -0.46, "work_function_eV": {"the_layer_alone": 3.34, "with_it": 3.36}, "wavenumbers_cm-1": "648 811 1264", "to_the_nearest_spectators_Å": ["H1–H(l) 2.39", "H1–H(l) 2.43", "H1–H(l) 3.36"], "structure_Å": "H1 0.00 0.00 0.99; Mo(s) -0.27 -1.70 -0.12; Mo(s) -1.26 0.87 -0.16; Mo(s) 1.50 0.87 -0.15; H(l) 1.30 -0.10 3.00; H(l) 0.04 1.54 2.87; H(l) -2.21 -2.04 2.49"}, "notes": ["Some of the clean face's values are from a cell of another width."], "run_times": ["a search for a fragment's layers with the learned potential PET-MAD (244 atoms): 8,285 s on 16 vCPUs (AMD EPYC).", "anneals by molecular dynamics, and relaxations with a learned potential, and not DFT (164 atoms): 132 s on one shared H100.", "relaxations with a learned potential, and not DFT, 2 runs (164 to 165 atoms): 2 s each on one shared H100.", "rev-vdW-DF2 relaxation of a slab in our DFT code, 9 runs (164 to 165 atoms): 325 to 925 s each on 16 vCPUs (AMD EPYC, Intel Xeon).", "a run of our DFT code that needed more memory (164 atoms): 347 s on 16 vCPUs (AMD EPYC).", "rev-vdW-DF2 single point on a slab in our DFT code, with a search for lower electronic states (164 atoms): 299 s on 32 vCPUs (AMD EPYC).", "a search for a fragment's poses with the learned potential PET-MAD (101 atoms): 42 s on 16 vCPUs (AMD EPYC).", "a search for a fragment's poses among spectators with the learned potential PET-MAD (165 atoms): 515 s on 16 vCPUs (AMD EPYC).", "rev-vdW-DF2 single point on a slab in our DFT code, with a search for lower electronic states, 3 runs (164 to 165 atoms): 218 to 1,869 s each on 16 vCPUs (AMD EPYC, Intel Xeon).", "r²SCAN+rVV10 single point on a slab in our DFT code, with a search for lower electronic states, 2 runs (164 to 165 atoms): 582 to 633 s each on 16 vCPUs (Intel Xeon).", "optB88-vdW single point on a slab in our DFT code, with a search for lower electronic states, 2 runs (164 to 165 atoms): 138 to 164 s each on 16 vCPUs (AMD EPYC).", "RPBE single point on a slab in our DFT code, with a search for lower electronic states, 2 runs (164 to 165 atoms): 106 to 348 s each on 16 vCPUs (AMD EPYC, Intel Xeon).", "rev-vdW-DF2 force constants of an adsorbate by finite differences in our DFT code (165 atoms): 384 s on 16 vCPUs (Intel Xeon)."]}